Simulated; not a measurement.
{"formula": "Cu2AuGaTe4", "space_group": "I-42m", "property": "surface energy and work function", "of": {"face": "(0 0 1)", "termination": "half a plane of Cu, with 2 Te at 1.38 Å beneath it as cut"}, "method": {"name": "r²SCAN+rVV10 on a slab", "program": "dft", "known_error": "In our r²SCAN tests, work functions were 0.2 eV too low on average and up to 0.7 (37 faces of 16 crystals), and five elements' mean surface energies within 21% of measurement; compounds' are untested."}, "notes": ["The surface stress is rough: in our test on one face of a metal, it went from 0.8 to 1.9 N/m with the mesh and the thickness.", "The cut leaves half of one plane on each side, and a face that ends in a whole plane can have very different values.", "The cut breaks 11.1 Cu–Te (2.53 Å) bonds per nm², for the two new faces together.", "The slab is bare and stoichiometric. A learned potential (PET-OMat) chose its cut and starting positions, from which r²SCAN+rVV10 relaxed it. A reconstruction may have been missed, and no other thickness was tried.", "The values leave out spin–orbit coupling."], "caution": "Some of these results are doubtful; see the notes after them.", "structure": {"cell": {"a": 6.013, "c": 11.877}, "sites": [["Cu", "4d", 0, 0.5, 0.25], ["Au", "2a", 0, 0, 0], ["Ga", "2b", 0, 0, 0.5], ["Te", "8i", 0.2462, 0.2462, 0.3658]], "relaxed_in": "r²SCAN+rVV10", "starting_structure": "a calculated one from the Alexandria database", "slab": {"atoms": 24, "thickness_A": 17.8, "surface_cell": {"a": 6.01, "b": 6.01, "gamma": 90.0}}}, "values": {"surface_energy_J_per_m2": 0.5, "work_function_eV": 5.29, "tensile_surface_stress_averaged_over_directions_N_per_m": 0.3, "outer_atoms_move_out_from_slab_middle_A": {"Cu": -2.13}}, "ground_state": {"method": "r²SCAN+rVV10", "program": "dft", "energy_above_hull_meV_per_atom": 46, "magnetic_order": "none"}, "notes_on_the_results": {"notes": ["Relaxing forms new Cu–Au bonds of 2.59 Å.", "It moves Cu atoms by up to 2.3 Å, so the values are of a face that has rearranged, and may no longer end as it was cut."]}, "run_times": {"this_property": ["The learned potential PET-OMat, first guess at the structure, which DFT may not use (8 atoms): 9 s on 4 vCPUs (AMD EPYC).", "The learned potential PET-OMat, screening and relaxations of candidate slabs, 4 runs (at most 112 atoms): from 37 s (1 face) to 4.4 min (13 faces) on 16 vCPUs, summing to 6.8 min.", "r²SCAN+rVV10 relaxation in a fixed cell, 4 runs (cell with vacuum): from 49 s (24 atoms, 36 k-points, 6 steps) to 4.4 min (48 atoms, 18 k-points, 7 steps) on 16 vCPUs, summing to 11 min.", "r²SCAN+rVV10 single point, 8 runs: from 62 s (8 atoms, 891 k-points) to 3.3 min (40 atoms, 36 k-points, cell with vacuum) on 16 vCPUs (Intel Xeon), summing to 16 min.", "Together these used 9.1 vCPU-hours.", "These runs were for 4 cuts of its faces together."]}}